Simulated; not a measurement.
{"formula": "Ni2B", "space_group": "Fm-3m", "property": "plasma frequency and Fermi velocity", "method": {"name": "r²SCAN", "program": "The DFT code and BoltzTraP2 26.3.1", "known_error": "In our tests on 28 metals, its plasma frequencies missed the measured ones by 13% in the median and were mostly too high, most of all in the magnets Fe and FeSn, at 1.7 and 2.6 times the measured."}, "notes": ["BoltzTraP2 interpolated the bands from 220 irreducible k-points. The sums over the Fermi surface are at 300 K, without spin–orbit coupling. The plasma frequency is Drude's, unscreened. All electrons are taken to have one mean free path λ, which isn't calculated. Correlations that make electrons heavier are left out."], "structure": {"cell": {"a": 4.816}, "sites": [["Ni", "8c", 0.25, 0.25, 0.25], ["B", "4a", 0, 0, 0]], "relaxed_in": "r²SCAN", "starting_structure": "a calculated one from the Alexandria database"}, "values": {"plasma_frequency_eV": 6.27, "rms_fermi_velocity_1e5_m_per_s": 5.7, "resistivity_times_mean_free_path_1e-16_ohm_m2": 8.49}, "ground_state": {"method": "r²SCAN", "program": "dft", "energy_above_hull_meV_per_atom": 38, "magnetic_order": "none"}, "notes_on_the_results": {"notes": ["On their own k-mesh, these sums have 0.43 states per eV and atom at the Fermi level.", "The remaining notes are on the crystal's structure and ground state.", "The crystal lies 38 meV per atom above another structure of this formula, a measured one (COD 1511265) in space group I4/mcm."]}, "run_times": {"this_property": ["r²SCAN single point with band energies, 3 runs (3 atoms, 12×12×12 k-mesh): from 5 s (bands at 104 k-points) to 7 s (bands at 320 k-points) on 4 vCPUs (AMD EPYC), summing to 17 s.", "BoltzTraP2, band interpolation and Boltzmann transport, 2 runs (3 atoms, 4 bands): 10 s (104 irreducible k-points) and 10 s (220 irreducible k-points) on 4 vCPUs (AMD EPYC).", "Together these used 2.5 vCPU-minutes."]}}